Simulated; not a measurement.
{"formula": "Cs3BaSr2Br9", "space_group": "P-3m1", "property": "band gap", "method": {"name": "HSE06, without phonons or spin–orbit coupling, but for the values that name the coupling", "program": "dft"}, "notes": ["The change that spin–orbit coupling makes to the gap is from HSE06 made self-consistent with it."], "values": {"band_gap_eV": 5.33, "gap_type": "indirect", "valence_top_at": "A", "conduction_bottom_at": "Γ", "least_direct_gap_eV": 5.42, "least_direct_gap_at": "Γ", "band_gap_with_spin_orbit_eV": 5.22, "least_direct_gap_with_spin_orbit_eV": 5.31}, "structure": {"cell": {"a": 8.376, "c": 10.796}, "sites": [["Cs", "1a", 0, 0, 0], ["Cs", "2d", "1/3", "2/3", 0.281], ["Ba", "1b", 0, 0, 0.5], ["Sr", "2d", "1/3", "2/3", 0.8369], ["Br", "3e", 0.5, 0, 0], ["Br", "6i", 0.1634, 0.8366, 0.6881]], "relaxed_in": "r²SCAN+rVV10", "starting_structure": "a calculated one from the Alexandria database"}, "ground_state": {"method": "r²SCAN+rVV10", "program": "dft", "energy_above_hull_meV_per_atom": 75, "band_gap_eV": 4.74, "magnetic_order": "none"}, "notes_on_the_results": {"notes": ["At their nearest, the two edges' k-points lie 0.29 Å⁻¹ apart."], "on_the_method": {"known_error": "In our tests on ten ionic halides to which it gave 4 to 6 eV, HSE06 was 1.1 to 2.6 eV narrower than the measured band gap."}}, "run_times": {"this_property": ["HSE06 single point with band energies (15 atoms, 9 k-points, bands at 4 k-points): 29 s on 16 vCPUs (Intel Xeon).", "r²SCAN+SOC single point with band energies (15 atoms, 18 k-points, with a search for the band edges over many further k-points): 11 s on 16 vCPUs (AMD EPYC).", "HSE06+SOC single point with band energies (15 atoms, 9 k-points, bands at 1 k-point): 65 s on 32 vCPUs (Intel Xeon).", "r²SCAN single point, 2 runs (15 atoms): 11 s (18 k-points) and 18 s (72 k-points) on 4 vCPUs (Intel Xeon).", "r²SCAN single point with band energies (15 atoms, 18 k-points, bands at 35 k-points): 15 s on 16 vCPUs (Intel Xeon).", "r²SCAN single point with band energies (15 atoms, 18 k-points, bands at 8 k-points): 12 s on 4 vCPUs (Intel Xeon).", "Together these used 52 vCPU-minutes."]}}